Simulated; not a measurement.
{"formula": "Y2TiVO6", "space_group": "P2_1/c", "property": "phonon spectrum", "method": {"name": "harmonic phonons by finite displacements in r²SCAN+U", "program": "The DFT code for the forces and phonopy 4.13 for the interpolation, with our own scripts for the force constants and sums", "known_error": "In our tests of r²SCAN on magnetic insulators, mostly with a U, the highest optical frequency at Γ, without any longitudinal shift, was typically 1% from the measured one and at worst 35% (17 crystals), and the entropy, which lacks the spins' part, up to 22% too low (4)."}, "notes": ["The force constants are from frozen waves at 8 distinct wavevectors, on a superlattice that is at least 10 Å across.", "The LO–TO splitting is from Born charges and ε∞ found by perturbation theory with PBEsol+U, on the crystal as relaxed in PBEsol+U, with a U of 2.4 eV on V, so the longitudinal modes and the highest frequency are less sure than the rest.", "The sums over the modes are given whether or not the crystal survives to each temperature, and leave out anharmonicity, thermal expansion and the spins' part.", "An instability between the calculated wavevectors could be missed, as could a weak one to a uniform strain.", "The Debye temperature is that of a Debye spectrum with the same mean frequency, and can lie far from the usual one, which rests on the sound waves.", "The dispersion's lines are in the reciprocal axes of the conventional cell, and run from Γ up to the wave that doubles the primitive cell. A point with * is interpolated, which is least sure for the lowest branches, and can make a real mode imaginary. At ζ = 0 the longitudinal modes have their shift for that direction.", "Wavevectors q are in the reciprocal axes of the conventional cell.", "The remaining notes are on the crystal's structure and ground state.", "In our tests on oxides, the gap in r²SCAN with a U missed measured ones by 0.5 eV on average, and was about as often too wide as too narrow.", "r²SCAN+U can choose the wrong magnetic order, or give one to a crystal that really has none."], "caution": "The crystal's structure or ground state is in some doubt; see the notes after the results.", "values": {"has_imaginary_modes": false, "highest_frequency_cm-1": 660, "optical_frequencies_at_gamma_cm-1": [94, 124, 133, 138, 138, 156, 158, 167, 168, 175, 191, 197, 211, 217, 226, 252, 257, 260, 271, 294, 301, 303, 311, 313, 315, 335, 338, 339, 351, 353, 358, 373, 381, 391, 391, 406, 414, 414, 454, 456, 472, 483, 488, 499, 514, 516, 517, 525, 526, 532, 535, 540, 546, 550, 589, 642, 654], "frequencies_at_zone_boundary_cm-1": {"q = (0, 0, 1/2)": [76, 76, 90, 90, 113, 113, 138, 138, 158, 158, 174, 174, 178, 178, 209, 209, 234, 234, 252, 252, 270, 270, 271, 271, 309, 309, 320, 320, 333, 333, 355, 355, 366, 366, 384, 384, 392, 392, 405, 405, 459, 459, 472, 472, 499, 499, 501, 501, 516, 516, 523, 523, 534, 534, 546, 546, 621, 621, 655, 655], "q = (0, 1/2, 1/2)": [86, 86, 101, 101, 113, 113, 139, 139, 149, 149, 175, 175, 204, 204, 224, 224, 248, 248, 254, 254, 266, 266, 266, 266, 278, 278, 314, 314, 333, 333, 339, 339, 357, 357, 393, 393, 403, 403, 424, 424, 425, 425, 460, 460, 509, 509, 513, 513, 517, 517, 528, 528, 541, 541, 545, 545, 637, 637, 654, 654], "q = (1/2, 1/2, 1/2)": [90, 90, 98, 98, 121, 121, 133, 133, 141, 141, 177, 177, 199, 199, 211, 211, 225, 225, 231, 231, 262, 262, 272, 272, 277, 277, 319, 319, 345, 345, 353, 353, 364, 364, 399, 399, 413, 413, 428, 428, 430, 430, 444, 444, 496, 496, 513, 513, 521, 521, 535, 535, 536, 536, 563, 563, 597, 597, 650, 650], "q = (1/2, 0, 0)": [95, 98, 112, 114, 117, 119, 128, 129, 131, 140, 148, 168, 194, 219, 220, 220, 227, 247, 255, 260, 263, 266, 268, 270, 274, 307, 309, 310, 324, 324, 348, 353, 356, 364, 372, 381, 392, 417, 422, 425, 436, 448, 454, 464, 491, 498, 506, 506, 523, 524, 530, 532, 534, 536, 554, 568, 620, 642, 657, 660], "q = (0, 1/2, 0)": [95, 95, 104, 104, 124, 124, 142, 142, 158, 158, 161, 161, 172, 172, 226, 226, 238, 238, 251, 251, 266, 266, 268, 268, 300, 300, 317, 317, 331, 331, 342, 342, 366, 366, 383, 383, 401, 401, 412, 412, 442, 442, 455, 455, 508, 508, 511, 511, 520, 520, 536, 536, 542, 542, 546, 546, 624, 624, 651, 651], "q = (1/2, 0, 1/2)": [97, 97, 106, 106, 114, 114, 123, 123, 136, 136, 181, 181, 188, 188, 228, 228, 230, 230, 244, 244, 249, 249, 285, 285, 296, 296, 315, 315, 323, 323, 356, 356, 369, 369, 379, 379, 390, 390, 429, 429, 440, 440, 459, 459, 495, 495, 510, 510, 523, 523, 527, 527, 539, 539, 557, 557, 624, 624, 656, 656], "q = (1/2, 1/2, 0)": [99, 99, 106, 106, 118, 118, 121, 121, 153, 153, 162, 162, 206, 206, 216, 216, 223, 223, 238, 238, 253, 253, 265, 265, 301, 301, 307, 307, 340, 340, 347, 347, 375, 375, 403, 403, 410, 410, 419, 419, 432, 432, 443, 443, 496, 496, 516, 516, 523, 523, 533, 533, 545, 545, 549, 549, 608, 608, 653, 653]}, "dispersion_cm-1": {"(ζ, 0, 0)": {"ζ = 0": [0, 0, 0, 94, 124, 133, 138, 139, 156, 162, 167, 168, 175, 197, 211, 217, 219, 226, 252, 257, 260, 271, 299, 301, 305, 311, 314, 315, 338, 339, 349, 351, 353, 369, 373, 391, 391, 399, 409, 414, 454, 456, 472, 483, 485, 493, 499, 514, 516, 517, 525, 532, 533, 535, 540, 546, 589, 637, 642, 654], "ζ = 1/4*": [71, 74, 107, 112, 118, 121, 130, 137, 143, 145, 159, 183, 192, 193, 200, 213, 221, 228, 243, 247, 260, 273, 277, 296, 301, 308, 314, 318, 333, 340, 343, 358, 362, 363, 380, 384, 392, 407, 410, 412, 446, 451, 458, 472, 489, 495, 502, 509, 518, 524, 529, 531, 532, 541, 546, 561, 605, 638, 652, 655], "ζ = 1/2": [95, 98, 112, 114, 117, 119, 128, 129, 131, 140, 148, 168, 194, 219, 220, 220, 227, 247, 255, 260, 263, 266, 268, 270, 274, 307, 309, 310, 324, 324, 348, 353, 356, 364, 372, 381, 392, 417, 422, 425, 436, 448, 454, 464, 491, 498, 506, 506, 523, 524, 530, 532, 534, 536, 554, 568, 620, 642, 657, 660]}, "(0, ζ, 0)": {"ζ = 0": [0, 0, 0, 94, 125, 133, 138, 138, 156, 158, 167, 168, 178, 191, 197, 211, 219, 239, 252, 260, 269, 271, 294, 301, 303, 313, 315, 315, 335, 338, 340, 351, 358, 366, 381, 391, 391, 399, 406, 414, 414, 456, 472, 483, 488, 498, 501, 514, 516, 525, 526, 528, 535, 540, 546, 550, 589, 631, 642, 654], "ζ = 1/4*": [59, 63, 98, 107, 121, 122, 134, 149, 150, 154, 163, 166, 179, 190, 204, 213, 221, 228, 257, 257, 264, 277, 280, 291, 298, 305, 316, 328, 332, 333, 344, 345, 361, 369, 378, 389, 393, 402, 405, 414, 426, 452, 462, 467, 500, 501, 507, 515, 518, 521, 532, 532, 536, 541, 548, 552, 602, 631, 647, 653], "ζ = 1/2": [95, 95, 104, 104, 124, 124, 142, 142, 158, 158, 161, 161, 172, 172, 226, 226, 238, 238, 251, 251, 266, 266, 268, 268, 300, 300, 317, 317, 331, 331, 342, 342, 366, 366, 383, 383, 401, 401, 412, 412, 442, 442, 455, 455, 508, 508, 511, 511, 520, 520, 536, 536, 542, 542, 546, 546, 624, 624, 651, 651]}, "(0, 0, ζ)": {"ζ = 0": [0, 0, 0, 94, 124, 133, 138, 140, 156, 167, 168, 175, 182, 193, 211, 211, 217, 226, 252, 257, 260, 271, 295, 301, 311, 312, 315, 317, 338, 339, 339, 351, 353, 359, 373, 391, 391, 403, 414, 414, 454, 456, 466, 472, 483, 488, 499, 514, 516, 517, 525, 532, 535, 540, 546, 549, 589, 633, 642, 654], "ζ = 1/4*": [41, 48, 76, 95, 116, 125, 132, 142, 154, 159, 166, 180, 185, 196, 197, 219, 222, 236, 243, 258, 262, 262, 283, 296, 308, 310, 317, 319, 335, 337, 344, 355, 358, 364, 377, 389, 396, 397, 402, 415, 455, 460, 467, 479, 480, 493, 501, 511, 516, 518, 524, 526, 535, 539, 543, 548, 603, 631, 648, 656], "ζ = 1/2": [76, 76, 90, 90, 113, 113, 138, 138, 158, 158, 174, 174, 178, 178, 209, 209, 234, 234, 252, 252, 270, 270, 271, 271, 309, 309, 320, 320, 333, 333, 355, 355, 366, 366, 384, 384, 392, 392, 405, 405, 459, 459, 472, 472, 499, 499, 501, 501, 516, 516, 523, 523, 534, 534, 546, 546, 621, 621, 655, 655]}}, "density_of_states": {"bin_width_cm-1": 40, "percent_of_modes": [0, 1, 7, 8, 6, 8, 9, 7, 8, 7, 7, 5, 8, 11, 1, 3, 3]}, "mean_frequency_cm-1": 345, "mean_frequency_by_element_cm-1": {"Y": 174, "Ti": 321, "V": 280, "O": 418}, "debye_temperature_of_the_mean_frequency_K": 663, "widest_gap_cm-1": 21, "branch_groups": [{"branches": 56, "range_cm-1": [0, 568], "kinetic_energy_percent": {"O": 58, "Y": 21, "V": 11, "Ti": 10}}, {"branches": 4, "range_cm-1": [589, 660], "kinetic_energy_percent": {"O": 90}}], "zero_point_energy_meV_per_atom": 64.3, "vibrational_free_energy_meV_per_atom": {"50 K": 64, "100 K": 63, "200 K": 55, "298 K": 39, "600 K": -45, "1000 K": -212}, "vibrational_entropy_J_per_K_mol_atoms": {"50 K": 0.9, "100 K": 3.9, "200 K": 11.7, "298 K": 18.7, "600 K": 33.9, "1000 K": 46.1}, "isochoric_heat_capacity_J_per_K_mol_atoms": {"50 K": 2.3, "100 K": 7.2, "200 K": 15.3, "298 K": 19.5, "600 K": 23.3, "1000 K": 24.3}, "isochoric_specific_heat_at_298_K_J_per_g_K": 0.522, "mean_on_site_force_constant_N_per_m": {"Y": 206, "Ti": 342, "V": 262, "O": 183}, "rms_displacement_along_one_axis_at_298_K_Å": {"Y": 0.07, "Ti": 0.061, "V": 0.058, "O": 0.077}, "rms_displacement_along_one_axis_at_0_K_Å": {"Y": 0.037, "Ti": 0.038, "V": 0.037, "O": 0.055}, "rms_displacement_by_axis_at_298_K_Å": {"Y": {"a": 0.071, "b": 0.063, "c": 0.074}, "Ti": {"a": 0.062, "b": 0.061, "c": 0.062}, "V": {"a": 0.059, "b": 0.057, "c": 0.058}, "O": {"a": 0.076, "b": 0.074, "c": 0.079}}}, "structure": {"cell": {"a": 5.305, "b": 5.648, "c": 9.263, "beta": 124.21}, "sites": [["Y", "4e", 0.2714, 0.0692, 0.7518], ["Ti", "2a", 0, 0, 0], ["V", "2d", 0.5, 0, 0.5], ["O", "4e", 0.1234, 0.0469, 0.242], ["O", "4e", 0.2444, 0.7062, 0.0635], ["O", "4e", 0.3565, 0.1858, 0.0556]], "relaxed_in": "r²SCAN+U (U = 1.4 eV on Ti and 1 eV on V)", "starting_structure": "a calculated one from the Alexandria database"}, "ground_state": {"method": "r²SCAN+U", "program": "dft", "energy_above_hull_meV_per_atom": 0, "magnetic_order": "antiferromagnetic"}, "notes_on_the_results": {"notes": ["The optical frequencies at Γ are without the shift of the longitudinal modes, which takes none above the highest.", "The zone's boundary is listed only where a wave doubles the cell. The softest mode there has 53% of its kinetic energy on Y, 24% on O, 12% on Ti and 10% on V, and moves the atoms mostly along a.", "The forces are those of its calculated antiferromagnetic order at 0 K.", "The remaining notes are on the crystal's structure and ground state.", "The lowest calculated mixture of competing phases rests on the fitted energy of V, with which that metal's compounds are usually off by 0.1 eV for each of its atoms, and seldom by over 0.3. Alloys and other metal-rich compounds of V are left out in r²SCAN+U, and one of them might lower the mixture."]}, "run_times": {"this_property": ["r²SCAN+U single point, 145 runs (spin-polarised): from 36 s (20 atoms, 256 k-points) to 9.6 min (40 atoms, 128 k-points) on 16 vCPUs, summing to 6.9 h.", "PBEsol+U single point (20 atoms, 48 k-points, spin-polarised): 23 s on 4 vCPUs (Intel Xeon).", "PBEsol+U single point, 2 runs (20 atoms, spin-polarised): 36 s (192 k-points) and 41 s (180 k-points) on 16 vCPUs (Intel Xeon).", "PBEsol+U relaxation, 2 runs (20 atoms, spin-polarised): 10 s (90 k-points, 2 steps) and 27 s (48 k-points, 6 steps) on 16 vCPUs.", "PBEsol+U single point with band energies, 2 runs (20 atoms, 180 k-points, spin-polarised): 52 s (bands at 62 k-points) and 59 s (bands at 281 k-points) on 16 vCPUs (Intel Xeon).", "PBEsol+U DFPT permittivity and Born charges with their ground state (20 atoms, 96 k-points, further k-points of its own for the field's response, spin-polarised): 2.5 min on 16 vCPUs (Intel Xeon).", "phonopy, phonon spectrum and thermal properties from given force constants (20 atoms): 6 s on 4 vCPUs (AMD EPYC).", "phonopy, phonon density of states from given force constants (20 atoms): 6 s on 4 vCPUs (Intel Xeon).", "phonopy, phonon dispersion from given force constants (20 atoms): 1 s on 4 vCPUs (AMD EPYC).", "Together these used 111 vCPU-hours."]}}